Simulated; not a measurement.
{"formula": "ScMgTi", "space_group": "P4/nmm", "property": "plasma frequency and Fermi velocity", "method": {"name": "r²SCAN", "program": "The DFT code and BoltzTraP2 26.3.1", "known_error": "In our tests on 28 metals, its plasma frequencies missed the measured ones by 13% in the median and were mostly too high, most of all in the magnets Fe and FeSn, at 1.7 and 2.6 times the measured."}, "notes": ["BoltzTraP2 interpolated the bands from 2475 irreducible k-points. The sums over the Fermi surface are at 300 K, without spin–orbit coupling, averaged over magnetic domains. The plasma frequency is Drude's, unscreened. All electrons are taken to have one mean free path λ, which isn't calculated. Correlations that make electrons heavier are left out.", "These are the figures of the magnetic order that is given, and can change much with that order.", "The remaining notes are on the crystal's structure and ground state.", "r²SCAN can give a metal moments that are too large, or that the real one lacks, and can choose the wrong order."], "caution": "The crystal's structure or ground state is in some doubt; see the notes after the results.", "values": {"plasma_frequency_eV": 2.26, "rms_fermi_velocity_1e5_m_per_s": 2.43, "resistivity_times_mean_free_path_1e-16_ohm_m2": 28.4, "lowest_plasma_frequency_eV": 1.73, "highest_plasma_frequency_eV": 2.49, "resistivity_times_mean_free_path_along_best_axis_1e-16_ohm_m2": 24.7, "resistivity_times_mean_free_path_along_worst_axis_1e-16_ohm_m2": 40.6}, "structure": {"origin_choice": 2, "cell": {"a": 3.158, "c": 12.915}, "sites": [["Sc", "2c", 0.25, 0.25, 0.2324], ["Mg", "2c", 0.25, 0.25, 0.5847], ["Ti", "2c", 0.25, 0.25, 0.9275]], "relaxed_in": "r²SCAN", "starting_structure": "a calculated one from the Alexandria database"}, "ground_state": {"method": "r²SCAN", "program": "dft", "energy_above_hull_meV_per_atom": 54, "magnetic_order": "antiferromagnetic"}, "notes_on_the_results": {"notes": ["The plasma frequency is 2.49 eV in the ab plane and 1.73 along c, with a root mean square of 2.26. On their own k-mesh, these sums have 0.71 states per eV and atom at the Fermi level.", "The resistivity times λ is 24.7 × 10⁻¹⁶ Ω m² in the ab plane and 40.6 along c, with a harmonic mean of 28.4.", "The remaining notes are on the crystal's structure and ground state.", "In its magnetic order, a distortion strains the crystal by up to 0.8%, which is averaged out in the structure that is given."]}, "run_times": {"this_property": ["r²SCAN single point with band energies, 12 runs (12 atoms, 384 k-points, spin-polarised): from 20 s (bands at 165 k-points) to 66 s (bands at 825 k-points) on 16 vCPUs, summing to 8.4 min.", "BoltzTraP2, band interpolation and Boltzmann transport, 5 runs (12 atoms): from 5 s (18 bands, 70 irreducible k-points) to 40 s (20 bands, 2,475 irreducible k-points) on 4 vCPUs (AMD EPYC), summing to 69 s.", "Together these used 2.3 vCPU-hours."]}}